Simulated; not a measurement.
{"step": "CHCNH* → CHCN* + H*", "face": "θ-CuAl₂(101)", "about": "Part of a network of reactions for the thermal atomic layer deposition of CuAl2 on itself. The slab was cut from the crystal at rev-vdW-DF2's lattice (a = 6.044, c = 4.870 Å), and is 6.3 Å thick, with its lowest 42% of atoms held and Al and Cu outermost. In rev-vdW-DF2 its surface energy is 20% above that of the lowest face that was tried, (001), at chemical potentials midway between those of the film's equilibria with its two neighbouring solids. In rev-vdW-DF2's tests of this slab with Cl, CO and an adatom, a finer k-mesh than the energies' moved an energy of adsorption by up to 0.03 eV (2.5%), a wider cell (where the site was the same) by 0.01 eV (1.1%), and more held layers by 0.11 eV (10.4%), where the percentages are of those energies' mean size. By rev-vdW-DF2's static energies this ending would take up more Al even at the film's Al-poor limit, so a lone fragment here binds to a face that would probably be partly covered. The film is taken to be this form of the crystal, though it may grow in another, or be amorphous.", "method": "Plane-wave PAW DFT in our DFT code. rev-vdW-DF2 made the structures and vibrations, from starts that learned potentials proposed, and r²SCAN+rVV10, optB88-vdW and RPBE are single points on those structures. optB88-vdW is close kin to rev-vdW-DF2, so their agreement shows little, and RPBE has no dispersion, so it binds large fragments too weakly. A star marks what is adsorbed. Each fragment is alone in its cell on a clean face, where a film that grows is crowded and rough. Energies are electronic, with no zero-point energy unless they say so. The slab is Al48Cu24, with its lowest 30 atoms held, in a cell of 1.41 nm² by 22.5 Å, with a dipole correction. Its k-mesh is 2×2 shifted for structures and 3×3 shifted for energies, which are extrapolated from a Gaussian smearing of 0.2 eV. Each energy had a search for lower electronic states. rev-vdW-DF2's also tested for a magnet, and the other methods have spin only where it found one. Wavenumbers are with the slab held still, so by the reduced mass the stretch of a bond to one of its atoms is too low, by up to about half where that atom is much the lighter. Reactants and products are each at their lowest found, and apart, from runs that aren't among those timed here. Atoms count as bonded within 1.22 times the sum of their covalent radii plus 0.1 Å, and hollows of different stacking aren't told apart.", "search": "The learned potential PET-MAD began 18 scans and 40 guesses with the bonds half made, and refined the lowest, which it also tried at 24 other places. Another learned potential climbed from 32 copies of the lowest tops. DFT tried 1 of the lowest paths, and a lower one may exist. Moves between sites and conformers are taken to be faster than the step. One calculator jumped between all these structures, which is the likely cause of any warning on its trajectory's energy.", "known_errors": ["Against 15 barriers of small molecules on Ru, Rh, Ir and NiAl, derived from measurements (three are those of functionals that match molecular beams, one of them RPBE), the mean absolute error was 0.41 eV (46% of the mean size) in rev-vdW-DF2, 0.50 (55%) in r²SCAN+rVV10, 0.35 (39%) in optB88-vdW and 0.16 (18%) in RPBE. On average rev-vdW-DF2 put the 7 from the gas 0.56 eV (77%) too low, the 5 splittings on the surface 0.29 eV (31%) too low and the 3 recombinations 0.28 eV (22%) too high. In rev-vdW-DF2, 29 differences between them of over 0.2 eV (0.87 on average) were 58% off, and 86% had the right sign. So rev-vdW-DF2 missed our pass mark (0.2 eV and 25%, with differences under 50% off and 85% right in sign). RPBE met it. Trends between faces are barely tested. No measured case had a halogen, a precursor or a large ligand, or was on Mo or a silicide.", "A random 162 steps were searched again on PET-MAD alone, about three times as hard and from another seed. In rev-vdW-DF2 its top was over 0.1 eV lower (about 14% of a typical barrier) in 24, and that much higher in 11. Only 10 of the lower ones were converged saddles that lead to the products, and those were at most 0.5 eV lower.", "As a test of the program alone, VASP made r²SCAN+rVV10 single points on the same structures for 1099 steps of smaller fragments without spin. Its barriers differed from our DFT code's by a mean 0.004 eV (0.6% of their mean size), and by at most 0.03."], "outcome": "The top is a saddle that was converged on DFT's forces, with a negative curvature along its mode. DFT relaxations from its two sides gave the structures before and after it. Those could stop at 0.05 eV/Å, so either may be a shelf and no true minimum.", "top_above_the_reactants_eV": {"rev-vdW-DF2": 1.18, "r²SCAN+rVV10": 1.26, "optB88-vdW": 1.18, "RPBE": 0.93, "range": "0.33 eV, 29% of their mean size (0.08 eV without RPBE)"}, "reaction_energy_eV": {"rev-vdW-DF2": -0.21, "r²SCAN+rVV10": -0.26, "optB88-vdW": -0.29, "RPBE": -0.5, "range": "0.29 eV, 92% of their mean size (0.08 eV without RPBE)", "signs": "agree"}, "rates": {"about": "By transition-state theory, at kT/h over the highest in free energy of the top and the two sides, with no tunnelling, diffusion or count of equivalent paths. Where two fragments meet, a constant is per site, and is to be multiplied by both coverages. The adsorbate's atoms vibrate harmonically on a rigid slab, with imaginary modes and those under 50 cm⁻¹ raised to that, which understates the entropy of what is loosely bound.", "°C": [200, 300, 400], "forward": {"rev-vdW-DF2_zero_point_change_to_the_top_eV": -0.21, "rev-vdW-DF2_prefactor_over_the_top_at_300_°C_per_s": "3.7e+13", "log10_rate_constant_per_s": {"rev-vdW-DF2": [3.1, 5.0, 6.4], "r²SCAN+rVV10": [2.2, 4.3, 5.8], "optB88-vdW": [3.1, 5.0, 6.4], "RPBE": [5.7, 7.2, 8.2], "range": [3.5, 2.9, 2.4], "range_without_RPBE": [0.9, 0.7, 0.6]}}, "backward": {"rev-vdW-DF2_zero_point_change_to_the_top_eV": -0.08, "rev-vdW-DF2_prefactor_over_the_top_at_300_°C_per_s": "1.1e+13", "log10_rate_constant_per_s": {"rev-vdW-DF2": [-0.9, 1.5, 3.3], "r²SCAN+rVV10": [-2.3, 0.4, 2.4], "optB88-vdW": [-1.7, 0.9, 2.8], "RPBE": [-1.4, 1.2, 3.0], "range": [1.4, 1.1, 0.9], "range_without_RPBE": [1.4, 1.1, 0.9]}}}, "in_rev-vdW-DF2": {"apart": {"CHCNH*": "C to 2 Al and 1 Cu; C to 2 Al; N to 1 Al and 1 Cu", "CHCN*": "C to 1 Al and 1 Cu; N to 1 Al", "H*": "H to 1 Al and 1 Cu"}, "along_the_path": {"before": {"eV_against_the_top_on_the_structures_mesh": -0.51, "parting_N4–H5_Å": 1.03, "bonded": "C to 1 Al and 1 Cu; N to 1 Al"}, "top": {"eV_against_the_top_on_the_structures_mesh": 0.0, "parting_N4–H5_Å": 1.37, "bonded": "C to 1 Al and 1 Cu; N to 1 Al"}, "after": {"eV_against_the_top_on_the_structures_mesh": -1.01, "parting_N4–H5_Å": 3.08, "bonded": "C to 1 Al and 1 Cu; N to 1 Al; H to 1 Al and 1 Cu"}}, "at_the_top": {"bonds_to_the_slab_Å": {"C1–Al(s)": [2.07], "C1–Cu(s)": [2.16], "N4–Al(s)": [2.01]}, "own_bonds_Å": {"C1–H2": 1.09, "C1–C3": 1.33, "C3–N4": 1.23}, "bader_charge_e": -1.26, "bader_charges_e": {"C1": -0.53, "H2": 0.09, "C3": 0.58, "N4": -1.43, "H5": 0.03}, "work_function_eV": {"clean": 4.6, "with_it": 4.4}, "d_band_centre_of_the_bonded_atoms_when_clean_eV": -3.3, "largest_move_of_a_slab_atom_Å": 0.26, "wavenumbers_cm-1": "1373i 170 186 234 269 353 425 563 601 781 901 985 1152 1873 3053", "structure_Å": "C1 0.00 0.00 1.45; H2 0.49 0.37 2.36; C3 -0.92 -0.96 1.55; N4 -1.72 -1.89 1.44; H5 -1.22 -3.02 0.85; Cu(s) 1.18 -0.68 -0.23; Al(s) -0.37 1.39 -0.04; Al(s) -3.13 -2.17 0.04"}}, "run_times": ["a search for a fragment's poses with the learned potential PET-MAD (77 atoms): 571 s on 16 vCPUs (Intel Xeon).", "a search for a step's saddles with the learned potential PET-MAD (77 atoms): 911 s on 16 vCPUs (AMD EPYC).", "rev-vdW-DF2 search for a saddle and its ends in our DFT code, with the learned potential PET-MAD choosing the steps (77 atoms): 321 s on 16 vCPUs (AMD EPYC).", "rev-vdW-DF2 relaxation of a slab in our DFT code (72 atoms): 53 s on 16 vCPUs (Intel Xeon).", "rev-vdW-DF2 single point on a slab in our DFT code, with a search for lower electronic states, 3 runs (72 to 77 atoms): 18 to 285 s each on 16 vCPUs (AMD EPYC, Intel Xeon).", "r²SCAN+rVV10 single point on a slab in our DFT code, with a search for lower electronic states, 2 runs (72 to 77 atoms): 152 to 240 s each on 16 vCPUs (Intel Xeon).", "optB88-vdW single point on a slab in our DFT code, with a search for lower electronic states, 2 runs (72 to 77 atoms): 28 to 53 s each on 16 vCPUs (AMD EPYC, Intel Xeon).", "RPBE single point on a slab in our DFT code, with a search for lower electronic states, 2 runs (72 to 77 atoms): 21 to 33 s each on 16 vCPUs (AMD EPYC).", "searches for saddles and their ends with a learned potential, and not DFT (77 atoms): 16 s on one shared H100.", "rev-vdW-DF2 force constants of an adsorbate by finite differences in our DFT code (77 atoms): 358 s on 16 vCPUs (AMD EPYC)."]}